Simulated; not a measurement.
{"formula": "BaCoV2O8", "space_group": "P-3", "property": "lattice thermal conductivity", "of": {"temperature_K": 300}, "method": {"name": "the phonons' Boltzmann equation with three-phonon, four-phonon and isotope scattering but none by spins, and wave-like tunnelling between branches, on forces from r²SCAN+U", "program": "The DFT code, phono3py 4.13 and FourPhonon 1.3, with our own scripts for the force constants", "known_error": "In our test of r²SCAN near 300 K on 44 crystals that are bonded in three dimensions, it lay typically 13% above single crystals' measured values and 50% above polycrystals', and one in ten was off by a factor of 2. None of those was a metal or a magnet, or held hydrogen."}, "notes": ["The crystal is taken as perfectly ordered, and any mixing of its elements on one kind of site, as in a solid solution, would usually lower the conductivity, and greatly if their masses differ widely.", "The conductivity is a mean over directions, for the perfect lattice as it is at 0 K, whether or not that survives to this temperature.", "The force constants were fitted to the forces in 118 randomly displaced supercells, with Born charges found by perturbation theory with PBEsol+U, on the crystal as relaxed in that, with a U of 3.32 eV on Co and 2.4 eV on V.", "The forces are those of the ferromagnetic state that was calculated, at 0 K. Heat that the spins carry is left out, and so is their scattering of phonons. That scattering would lower the lattice's part, above all where the spins are disordered. In our test at 300 K, MnF₂, MnO and MnTe, and NiO and Fe₂O₃ with a U, came out at 0.7 to 1.4 times their measured conductivities, but Cr₂O₃ at 3.4 times.", "The strongest bonds set the cubic forces' share, which says little of a loosely held atom.", "The carriers' medians are weighted by the heat that each mode carries, and that of the free path needn't be the product of the other two. These medians follow whichever modes still carry the heat, so more scattering can raise them.", "Branches are counted from the lowest at each wavevector.", "The phonons' mesh has 847 wavevectors, and a listed mode's share of the heat is that of all its equivalent wavevectors together. The modes nearest Γ also stand for the longer waves that the mesh misses, so their shares, and those of the lowest frequencies, depend on the mesh.", "Tunnelling between branches is in the conductivity, and is left out of the shares of the heat and of the medians.", "An element's sites are numbered in the order in which the structure lists them.", "The heat capacity and the diffusivity too are the vibrations' alone.", "Wavevectors q are in the reciprocal axes of the conventional cell.", "The remaining notes are on the crystal's structure and ground state.", "In our tests on oxides, the gap in r²SCAN with a U missed measured ones by 0.5 eV on average, and was about as often too wide as too narrow.", "r²SCAN+U can choose the wrong magnetic order, or give one to a crystal that really has none."], "caution": "Some of these results are doubtful; see the notes after them.", "structure": {"cell": {"a": 5.106, "c": 7.211}, "sites": [["Ba", "1a", 0, 0, 0], ["Co", "1b", 0, 0, 0.5], ["V", "2d", "1/3", "2/3", 0.2891], ["O", "2d", "1/3", "2/3", 0.0595], ["O", "6g", 0.0417, 0.31, 0.3477]], "relaxed_in": "r²SCAN+U (U = 2.3 eV on Co and 1 eV on V)", "starting_structure": "a calculated one from the Alexandria database"}, "values": {"conductivity_W_per_m_K": 2.7, "conductivity_by_axis_W_per_m_K": {"a": 3.1, "b": 3.1, "c": 1.9}, "isotopically_pure_conductivity_W_per_m_K": 2.7, "conductivity_in_100_nm_grains_W_per_m_K": 2.2, "conductivity_by_axis_within_one_100_nm_grain_W_per_m_K": {"a": 2.5, "b": 2.5, "c": 1.5}, "frequency_below_which_heat_is_carried_in_100_nm_grains_cm-1": {"50%": 86, "90%": 391}, "percent_of_heat_by_the_lowest_three_branches_in_100_nm_grains": 49, "lattice_thermal_diffusivity_mm2_per_s": 1.2, "isochoric_heat_capacity_MJ_per_m3_K": 2.24, "heat_carriers": {"median_free_path_nm": 9.5, "median_speed_km_per_s": 2.4, "median_lifetime_ps": 4.3, "percent_of_heat_capacity_that_carries_half_the_heat": 1.4}, "frequency_below_which_heat_is_carried_cm-1": {"50%": 57, "90%": 361}, "percent_of_heat_by_frequency_cm-1": {"0 to 50": 46, "50 to 100": 17, "100 to 150": 11, "150 to 200": 3, "200 to 250": 4, "250 to 300": 5, "300 to 350": 3, "350 to 400": 3, "400 to 450": 3, "over 450": 5}, "percent_of_heat_by_branch": {"1": 22, "2": 19, "3": 19, "4": 3, "5": 5, "6": 2, "7 to 36": 30}, "modes_that_carry_the_most_heat": [{"branch": 1, "at": "q = (1/11, 0, 0)", "equivalent_wavevectors": 6, "frequency_cm-1": 20, "speed_km_per_s": 2.8, "lifetime_ps": 64, "percent_of_heat": 6.7}, {"branch": 3, "at": "q = (1/11, 0, 0)", "equivalent_wavevectors": 6, "frequency_cm-1": 31, "speed_km_per_s": 4.3, "lifetime_ps": 25, "percent_of_heat": 6.1}, {"branch": 2, "at": "q = (1/11, 0, 0)", "equivalent_wavevectors": 6, "frequency_cm-1": 23, "speed_km_per_s": 3.4, "lifetime_ps": 28, "percent_of_heat": 4.2}, {"branch": 2, "at": "q = (0, 1/11, 1/7)", "equivalent_wavevectors": 6, "frequency_cm-1": 30, "speed_km_per_s": 3.0, "lifetime_ps": 23, "percent_of_heat": 2.4}, {"branch": 2, "at": "q = (1/11, 0, 1/7)", "equivalent_wavevectors": 6, "frequency_cm-1": 28, "speed_km_per_s": 2.9, "lifetime_ps": 17, "percent_of_heat": 1.8}, {"branch": 3, "at": "q = (1/11, 0, 1/7)", "equivalent_wavevectors": 6, "frequency_cm-1": 46, "speed_km_per_s": 4.4, "lifetime_ps": 7.8, "percent_of_heat": 1.7}, {"branch": 3, "at": "q = (0, 1/11, 1/7)", "equivalent_wavevectors": 6, "frequency_cm-1": 45, "speed_km_per_s": 4.4, "lifetime_ps": 7.2, "percent_of_heat": 1.6}, {"branch": 3, "at": "q = (0, 0, 1/7)", "equivalent_wavevectors": 2, "frequency_cm-1": 28, "speed_km_per_s": 4.2, "lifetime_ps": 20, "percent_of_heat": 1.6}], "heat_capacity_weighted_anharmonic_linewidth_percent_of_frequency": 2.5, "cubic_forces_at_classical_thermal_displacements_percent_of_harmonic": 15, "four_phonon_percent_of_heat_carrying_phonons_scattering": 8, "tunnelling_percent_of_conductivity": 11}, "ground_state": {"method": "r²SCAN+U", "program": "dft", "energy_above_hull_meV_per_atom": 83, "magnetic_order": "ferromagnetic", "kind_of_order_is_decided_in_this_method": false}, "notes_on_the_results": {"notes": ["Those differ slightly, which adds to the error of any difference between the runs, and can by itself fail a check.", "The conductivity would be 8% higher without four-phonon scattering, and unchanged in the relaxation-time approximation.", "Our own correction for the longest sound waves, which phono3py's mesh samples poorly, gives 12% of the conductivity.", "The grains' walls are taken to scatter every phonon. The conductivity in grains includes 0.30 W/(m K) of tunnelling, which was calculated again with the walls' scattering added to the modes' widths. The values by axis within one grain include tunnelling.", "Tunnelling isn't calculated again for the mean values without four-phonon scattering and with one isotope of each element, but is held at 0.30 W/(m K).", "By the fitted force constants, the lowest optical mode at Γ is 87 cm⁻¹, moving the atoms mostly perpendicular to c, with 68% of its kinetic energy on Ba and 14% on O (10% on O2); and the lowest mode of the waves that double the cell, at A, is 58 cm⁻¹, moving the atoms mostly perpendicular to c, with 85% of its kinetic energy on Ba and 10% on O. A mode can be low because its atoms are heavy, so these shares needn't show which atom is held most loosely.", "A separate calculation of its harmonic spectrum, by frozen waves, found no imaginary mode at its own wavevectors.", "The remaining notes are on the crystal's structure and ground state.", "The magnetic order is undecided, since the lowest states are too close to rank with confidence."]}, "run_times": {"this_property": ["Drawing of randomly displaced supercells: 1 s on 4 vCPUs (AMD EPYC).", "r²SCAN+U single point, 122 runs (spin-polarised): from 13 s (36 atoms, 2×2×2 k-mesh) to 4.9 min (60 atoms, 2×2×2 k-mesh) on 16 vCPUs, summing to 2.2 h.", "PBEsol+U single point (12 atoms, 72 k-points, spin-polarised): 15 s on 4 vCPUs (Intel Xeon).", "PBEsol+U search for the lowest filling of the orbitals, 2 runs (12 atoms, 18 k-points, spin-polarised, light settings): 5 to 96 s each on 4 vCPUs (Intel Xeon).", "PBEsol+U single point, 8 runs (12 atoms, spin-polarised): from 5 s (36 k-points, light settings) to 52 s (72 k-points) on 4 vCPUs (Intel Xeon), summing to 3.2 min.", "PBEsol+U relaxation (12 atoms, 72 k-points, spin-polarised, 7 steps): 15 s on 4 vCPUs (Intel Xeon).", "PBEsol+U single point with band energies, 2 runs (12 atoms, 288 k-points, spin-polarised): 5 s (bands at 43 k-points) and 14 s (bands at 69 k-points) on 16 vCPUs.", "PBEsol+U single point with band energies (12 atoms, 288 k-points, bands at 21 k-points, spin-polarised): 21 s on 4 vCPUs (Intel Xeon).", "PBEsol+U DFPT permittivity and Born charges with their ground state (12 atoms, 144 k-points, further k-points of its own for the field's response, spin-polarised): 21 s on 16 vCPUs (AMD EPYC).", "phono3py and FourPhonon, phonon Boltzmann transport with three-phonon scattering and randomly sampled four-phonon processes, after a fit of force constants to given forces (12 atoms, 847 three-phonon q-points): 5.1 min on 16 vCPUs (Intel Xeon).", "Together these used 38 vCPU-hours."]}}